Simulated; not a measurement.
{"series": "A molecule breaks one of a surface atom's bonds (the etchant: X₂; the proton's relay: none; the surface: Si₀.₅Ge₀.₅(100)-(2×1), with one X on each dimer atom; the site: atom 50, (*Si)GeX₃; the bond: to *Si (a back bond); the atom's end groups: X₃; the atom's bonds to the solid: 1; the earlier steps: 2 × X₂)", "what_changes": "the halogen X", "about": "These values are gathered from the members' own records, and the series may have further members that aren't given here. A pair of members is compared in the methods that have both. The methods disagree on it if two put it in opposite orders, each by more than any stated margin, and it's otherwise too close to tell if one is within that margin. Signs are counted likewise. A percentage is null where the mean size is within the margin. Agreement between methods doesn't show that they're right.", "quantities": [{"quantity": "the reaction energy, in eV", "methods_and_checks": ["Plane-wave PAW DFT on slabs in the DFT code, with no zero-point terms. A learned potential proposed the structures, r²SCAN+rVV10 converged them, and any other method is a single point on those. Where 17 saddles from the same search were set against experiments, mostly for small molecules on silicon and metals, r²SCAN+rVV10's energy from the gas was off by 0.38 eV on average (70% of their mean size), and too low in 16. Against seven measured activation energies of eliminations from silanes, halodisilanes and germanes in the gas, r²SCAN+rVV10 with zero-point terms was off by 0.18 eV on average (8%), and missed our mark on the changes between like reactions (0.28 eV off, or about 100% of their mean size). On those molecules ωB97M-V (7%) and CCSD(T) (5%) met our marks. The highest step of one atom's removal didn't predict the measured activation energies of eight whole etches of Si and SiO₂, and missed our mark. Three of those, all by halogens or their atoms, had a stage for which no path to a stable product was found, and the other five were off by 0.8 eV on average (about 80%). RPBE has no dispersion term, so can put a state that dispersion binds, as it does a large adsorbed molecule, far too high. The methods' agreement is therefore also counted without it."], "members": [{"member": "F", "note": "Its own record lists a doubt. A search for the etchant's first reaction there has a record of its own. Earlier steps left its group in a pit, and the value includes the relief of any strain there.", "r²SCAN+rVV10": -6.26, "HSE06-D3(BJ)": -6.23, "rev-vdW-DF2": -6.04, "RPBE": -6.62, "ωB97M-V": -6.3}, {"member": "Cl", "note": "Its own record lists a doubt. Earlier steps left its group in a pit, and the value includes the relief of any strain there. Its layer is crowded, and the value includes that strain or its relief.", "r²SCAN+rVV10": -3.62, "HSE06-D3(BJ)": -3.41, "rev-vdW-DF2": -3.29, "RPBE": -4.44, "ωB97M-V": -3.49}], "agreement": {"margin": 0.03, "all methods but RPBE": {"on_each_member's_sign": {"agree": 2, "disagree": 0}, "on_each_pair's_order": {"agree": 1, "disagree": 0}}, "all methods": {"on_each_member's_sign": {"agree": 2, "disagree": 0}, "on_each_pair's_order": {"agree": 1, "disagree": 0}}, "HSE06-D3(BJ) against r²SCAN+rVV10": {"on_each_member's_sign": {"agree": 2, "disagree": 0}, "on_each_pair's_order": {"agree": 1, "disagree": 0}, "mean_difference": 0.12, "mean_absolute_difference_as_percent_of_the_mean_size": 2.4, "mean_absolute_difference_in_changes_between_members_as_percent_of_their_mean_size": 6.8}, "rev-vdW-DF2 against r²SCAN+rVV10": {"on_each_member's_sign": {"agree": 2, "disagree": 0}, "on_each_pair's_order": {"agree": 1, "disagree": 0}, "mean_difference": 0.275, "mean_absolute_difference_as_percent_of_the_mean_size": 5.6, "mean_absolute_difference_in_changes_between_members_as_percent_of_their_mean_size": 4.2}, "ωB97M-V against r²SCAN+rVV10": {"on_each_member's_sign": {"agree": 2, "disagree": 0}, "on_each_pair's_order": {"agree": 1, "disagree": 0}, "mean_difference": 0.045, "mean_absolute_difference_as_percent_of_the_mean_size": 1.7, "mean_absolute_difference_in_changes_between_members_as_percent_of_their_mean_size": 6.4}, "RPBE against r²SCAN+rVV10": {"on_each_member's_sign": {"agree": 2, "disagree": 0}, "on_each_pair's_order": {"agree": 1, "disagree": 0}, "mean_difference": -0.59, "mean_absolute_difference_as_percent_of_the_mean_size": 11.9, "mean_absolute_difference_in_changes_between_members_as_percent_of_their_mean_size": 17.4}}}]}